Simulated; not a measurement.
{"formula": "Ca2Au3Ga6", "space_group": "P-62m", "property": "electric field gradients and quadrupole couplings", "method": {"name": "r²SCAN", "program": "dft", "known_error": "These runs use's own PAW data, which differ from the ground state's."}, "notes": ["The gradients are for atoms at rest. Vzz is the tensor's principal value of largest size. A coupling is the size of eQVzz/h, for the isotope's tabulated quadrupole moment Q (Stone, IAEA, INDC(NDS)-0833, 2021). A site's number counts its element's sites in the structure's order.", "Spin–orbit coupling is left out, which can move the gradients at and beside Au. In our tests it moved some heavy elements' by next to nothing, and Bi's in Bi₂Se₃ by over half."], "caution": "Some of these results are doubtful; see the notes after them.", "values": {"sites": {"Ca": {"Vzz_1e21_V_per_m2": -0.57, "asymmetry": 0.0, "isotope": "43Ca", "quadrupole_coupling_size_MHz": 0.561, "highest_NQR_line_MHz": 0.12}, "Au": {"Vzz_1e21_V_per_m2": -13.7, "asymmetry": 0.56, "Vzz_axis": "at right angles to c (towards a neighbouring Ga)", "isotope": "197Au", "quadrupole_coupling_size_MHz": 182, "highest_NQR_line_MHz": 95.5}, "Ga1": {"Vzz_1e21_V_per_m2": -4.1, "asymmetry": 0.48, "isotope": "69Ga", "quadrupole_coupling_size_MHz": 16.9, "highest_NQR_line_MHz": 8.78}, "Ga2": {"Vzz_1e21_V_per_m2": 8.25, "asymmetry": 0.12, "isotope": "69Ga", "quadrupole_coupling_size_MHz": 34.1, "highest_NQR_line_MHz": 17.1}}}, "structure": {"cell": {"a": 7.812, "c": 4.189}, "sites": [["Ca", "2c", "1/3", "2/3", 0], ["Au", "3g", 0.3761, 0, 0.5], ["Ga", "3f", 0.1896, 0, 0], ["Ga", "3g", 0.6988, 0, 0.5]], "relaxed_in": "r²SCAN", "starting_structure": "a calculated one from the Alexandria database"}, "ground_state": {"method": "r²SCAN", "program": "dft", "energy_above_hull_meV_per_atom": 9, "magnetic_order": "none"}, "notes_on_the_results": {"notes": ["By Löwdin's projections in the DFT code, Au's d orbitals hold 9.56 electrons, and dxy + dx²−y² − (dxz + dyz)/2 − dz² is +0.03, with z along the axis of Vzz. These counts move charge from anions to cations, so they compare only between sites with like neighbours, and to about 0.03 electron. A positive imbalance makes Vzz more positive, but uneven p orbitals, which aren't counted, often outweigh it.", "The gradient at Au is less sure than the known error says. Those of linear gold(I) were 11 to 38% too small, and those of square-planar gold(III) up to 1.9 mm/s off, most of all where the measured one is near zero.", "At Ca, Ga1 and Ga2, a coarser mesh of k-points may change the gradient by up to a quarter, or by 0.04 × 10²¹ V/m² where it is small."]}, "run_times": {"this_property": ["r²SCAN single point with electric field gradients (11 atoms, 960 k-points): 54 s on 4 vCPUs (Intel Xeon).", "r²SCAN single point with electric field gradients on a coarser k-mesh as a check (11 atoms, 588 k-points): 56 s on 4 vCPUs (Intel Xeon).", "r²SCAN single point (11 atoms, 588 k-points): 38 s on 4 vCPUs (AMD EPYC).", "Together these used 9.9 vCPU-minutes."]}}